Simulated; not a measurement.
{"formula": "Ba2AgAu4Ge3", "space_group": "P-4m2", "property": "relaxed structure and formation energy", "method": {"name": "r²SCAN", "program": "dft", "known_error": "On alloys and other crystals with few anions or none in our tests, it missed measured formation enthalpies by 0.05 eV per atom and volumes by 1.5% on average. Its competing phases and elements may have used any of our builds. Put on one zero, their energies agreed within 0.13 meV per atom in nine of ten, but about one magnetic run in fifty ended in another state."}, "notes": ["A learned potential took the relaxation's first steps, and DFT finished it. No distortion of lower symmetry was looked for, except any that an order of spins or orbitals brings, so the crystal may be unstable against one.", "The values with spin–orbit coupling rest on a further run, with no atom moved. All the others leave it out.", "The hull is built from a list of measured and predicted phases of these elements, in the same method. Most of those were relaxed by a learned potential and then loosely by DFT, which in a few left the potential's cell as it was.", "In our tests the cohesive energies of 22 transition metals missed by 0.4 eV per atom on average, and a compound carries its elements' errors in proportion.", "The states at the Fermi level are averaged over about 0.1 eV.", "A label such as Au1 counts that element's sites, in the structure's order.", "The formation energy is relative to bcc Ba, fcc Ag, fcc Au and diamond Ge.", "Our list of phases has no other structure of this formula, so none was compared."], "structure": {"cell": {"a": 4.678, "c": 10.547}, "sites": [["Ba", "2g", 0, 0.5, 0.2498], ["Ag", "1a", 0, 0, 0], ["Au", "1c", 0.5, 0.5, 0.5], ["Au", "1d", 0, 0, 0.5], ["Au", "2g", 0, 0.5, 0.8682], ["Ge", "1b", 0.5, 0.5, 0], ["Ge", "2g", 0, 0.5, 0.6224]], "relaxed_in": "r²SCAN", "before_relaxation": {"source": "a calculated one from the Alexandria database", "space_group": "P-4m2", "cell": {"a": 4.756, "c": 10.554}, "sites": [["Ba", "2g", 0, 0.5, 0.2492], ["Ag", "1a", 0, 0, 0], ["Au", "1c", 0.5, 0.5, 0.5], ["Au", "1d", 0, 0, 0.5], ["Au", "2g", 0, 0.5, 0.8672], ["Ge", "1b", 0.5, 0.5, 0], ["Ge", "2g", 0, 0.5, 0.6203]]}}, "values": {"formation_energy_eV_per_atom": -0.505, "energy_above_hull_meV_per_atom": 23, "cohesive_energy_eV_per_atom": 3.73, "band_gap_eV": 0.0, "states_at_fermi_level_per_eV_per_atom": 0.41, "unenhanced_sommerfeld_coefficient_mJ_per_K2_per_mol_of_atoms": 0.96, "density_g_per_cm3": 9.99, "volume_Å3_per_atom": 23.08, "magnetic_order": "none", "formation_energy_with_spin_orbit_eV_per_atom": -0.514, "band_gap_with_spin_orbit_eV": 0.0, "states_at_fermi_level_with_spin_orbit_per_eV_per_atom": 0.4, "dimensions_of_bonding": 3, "is_polar": false, "nearest_neighbours_Å": {"Au–Ge": 2.59, "Ag–Au": 2.72, "Ba–Ag": 3.52}, "neighbours": {"Ba": "2 Ag at 3.52 Å, 6 Ge (2 at 3.52 and 4 at 3.57 Å) and 8 Au at 3.53 Å [1 more Ge at 3.93 Å]", "Ag": "4 Au at 2.72 Å, 4 Ge at 3.31 Å and 4 Ba at 3.52 Å", "Au1 and Au2": "4 Ge at 2.67 Å, 4 Au at 3.31 Å and 4 Ba at 3.53 Å", "Au3": "3 Ge (1 at 2.59 and 2 at 2.72 Å), 2 Ag at 2.72 Å and 4 Ba at 3.53 Å", "Ge1": "4 Au at 2.72 Å, 4 Ag at 3.31 Å and 4 Ba at 3.52 Å [distorted cuboctahedron]", "Ge2": "5 Au (1 at 2.59 and 4 at 2.67 Å) and 4 Ba at 3.57 Å [1 more Ba at 3.93 Å]"}, "lowest_mixture_of_other_formulas": [{"formula": "BaAu3Ge", "space_group": "P4/nmm", "share_of_atoms": 0.592, "formation_energy_eV_per_atom": -0.582, "structure_is_by_analogy": true}, {"formula": "Ba2AuGe3", "space_group": "Fmmm", "share_of_atoms": 0.194, "formation_energy_eV_per_atom": -0.731, "structure_is_from": "OQMD"}, {"formula": "Ba4Au3Ge20", "space_group": "Pm-3n", "share_of_atoms": 0.114, "formation_energy_eV_per_atom": -0.365, "structure_is_from": "the Materials Project"}, {"formula": "Ag", "share_of_atoms": 0.1}], "energy_above_that_mixture_meV_per_atom": 23}, "notes_on_the_results": {"notes": ["No lower state came from starting with parallel spins."]}, "run_times": {"relaxation_and_ground_state": ["The learned potential PET-MAD, first guess at the structure, which DFT may not use (10 atoms): 15 s on 4 vCPUs (AMD EPYC).", "r²SCAN single point, 5 runs (10 atoms): from 11 s (144 k-points, light settings) to 24 s (384 k-points) on 4 vCPUs (AMD EPYC), summing to 89 s.", "r²SCAN relaxation (10 atoms, 192 k-points, 5 steps): 13 s on 16 vCPUs (AMD EPYC).", "r²SCAN single point with band energies (10 atoms, 196 k-points, bands at 121 k-points): 19 s on 16 vCPUs (AMD EPYC).", "r²SCAN single point with density of states (10 atoms, 72 k-points, 576-point k-mesh for the density of states): 34 s on 4 vCPUs (AMD EPYC).", "r²SCAN+SOC single point with density of states (10 atoms, 72 k-points, 576-point k-mesh for the density of states): 36 s on 16 vCPUs (AMD EPYC).", "Together these used 27 vCPU-minutes."]}}